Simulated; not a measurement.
{"formula": "Ba2YFeO5", "space_group": "Cmc2_1", "property": "magnetic ground state among collinear orders", "method": {"name": "r²SCAN+U (U = 2.5 eV on Fe)", "program": "dft", "known_error": "On oxides and halides with a U in our tests, it told rightly whether a magnet has a net moment or is an antiferromagnet in 158 of 184, missed measured ordered moments by 0.3 μB on average, and gave an order to 10 of 11 that really have none. Its competing phases and elements may have used any of our builds. Put on one zero, their energies agreed within 0.13 meV per atom in nine of ten, but about one magnetic run in fifty ended in another state."}, "notes": ["The moments are spins alone, and a site's is that within a sphere whose radius is about 0.4 of its atom's shortest bond.", "A label such as O3 counts that element's sites, in the structure's order.", "In our tests on oxides, the gap in r²SCAN with a U missed measured ones by 0.5 eV on average, and was about as often too wide as too narrow."], "caution": "Some of these results are doubtful; see the notes after them.", "values": {"magnetic_order": "antiferromagnetic", "kind_of_order_is_decided_in_this_method": true, "net_moment_μB_per_formula_unit": 0.0, "site_moments_μB": {"Fe": [3.66, -3.66], "O3": [0.18, -0.18], "O5": [0.23, -0.23]}, "list_of_orders": [{"order": "the ground state's order (spins opposed in all of the Fe–Fe pairs at 3.53 Å and none at 5.84 Å)", "energy_meV_per_magnetic_atom": -83}, {"order": "spins opposed in all of the Fe–Fe pairs at 3.53 Å and half at 5.84 Å", "energy_meV_per_magnetic_atom": -82}, {"order": "spins opposed in all of the Fe–Fe pairs at 3.53 Å and all at 5.84 Å", "energy_meV_per_magnetic_atom": -81}, {"order": "spins opposed in half of the Fe–Fe pairs at 3.53 Å and none at 5.84 Å", "energy_meV_per_magnetic_atom": -42}, {"order": "parallel spins", "energy_meV_per_magnetic_atom": 0}]}, "structure": {"cell": {"a": 3.527, "b": 14.986, "c": 11.297}, "sites": [["Ba", "4a", 0, 0.1068, 0], ["Ba", "4a", 0, 0.1372, 0.3504], ["Y", "4a", 0, 0.2043, 0.6448], ["Fe", "4a", 0, 0.4525, 0.2395], ["O", "4a", 0, 0.0407, 0.6681], ["O", "4a", 0, 0.2895, 0.0196], ["O", "4a", 0, 0.327, 0.277], ["O", "4a", 0, 0.3463, 0.6701], ["O", "4a", 0, 0.4956, 0.8864]], "relaxed_in": "r²SCAN+U (U = 2.5 eV on Fe)", "starting_structure": "a calculated one from the Alexandria database"}, "ground_state": {"method": "r²SCAN+U", "program": "dft", "energy_above_hull_meV_per_atom": 74}, "notes_on_the_results": {"notes": ["By their coarse meshes of k-points, the list's energies can be several meV off.", "The crystal lies 74 meV per atom above another structure of this formula, one from the Materials Project in space group P2_1/c.", "Spins are opposed in all of the Fe–Fe pairs at 3.53 Å. The spins form alternating (110) layers, 3.4 Å apart.", "This is the lowest state found from 12 collinear starts. The list's distances and energies, per Fe, are from rougher runs with fewer k-points, on the structure relaxed from parallel spins. With the two compared states relaxed and with the full k-points, this state lies 87 meV per Fe below parallel spins. The list leaves out further states, from −42 up."]}}